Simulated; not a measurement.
{"formula": "FeNi", "space_group": "P6_3/mmc", "property": "electric field gradients and quadrupole couplings", "method": {"name": "r²SCAN", "program": "our DFT code", "known_error": "In our tests on 74 crystals, none a known magnet or with a U, 83 quadrupole couplings lay typically 10% from the measured ones, but small ones can be far off, and in four salts with nearly degenerate d orbitals Fe's Mössbauer splittings were mostly 1.6 to 3 times too large."}, "notes": ["The gradients are for atoms at rest. Vzz is the tensor's principal value of largest size. A coupling is the size of eQVzz/h, for the isotope's tabulated quadrupole moment Q (Stone, IAEA, INDC(NDS)-0833, 2021).", "The gradient at Ni is less sure than the known error says. In our repeats of gradients over 0.3 × 10²¹ V/m² that passed our other checks, our DFT code's and VASP's sizes differed by over a quarter at 17 of 48 sites of Ni and 12 of 44 of Ir, against 4% of all others.", "The gradients are those of the magnetic state, whose order, uneven filling of the orbitals or slight distortion can give a site a gradient or an asymmetry that the structure's symmetry forbids. Where it makes a site's atoms differ, the largest is given. An NQR line leaves out the hyperfine field of that order, which would split it.", "The remaining notes are on the crystal's structure and ground state.", "r²SCAN puts the magnetic metals Cr, Fe and Co too low in energy beside many of their compounds, so one that has been made can seem unstable, most of all where that element is among its competing phases.", "r²SCAN can give a metal moments that are too large, or that the real one lacks, and can choose the wrong order."], "caution": "Some of these results are doubtful; see the notes after them.", "values": {"sites": {"Fe": {"Vzz_1e21_V_per_m2": 1.82, "asymmetry": 0.0}, "Ni": {"Vzz_1e21_V_per_m2": -1.8, "asymmetry": 0.0, "Vzz_axis": "along c", "isotope": "61Ni", "quadrupole_coupling_size_MHz": 7.04, "highest_NQR_line_MHz": 3.52}}}, "structure": {"cell": {"a": 2.515, "c": 8.183}, "sites": [["Fe", "2a", 0, 0, 0], ["Ni", "2c", "1/3", "2/3", 0.25]], "relaxed_in": "r²SCAN", "starting_structure": "a calculated one from the Alexandria database"}, "ground_state": {"method": "r²SCAN", "program": "our DFT code", "energy_above_hull_meV_per_atom": 116, "magnetic_order": "ferromagnetic"}, "notes_on_the_results": {"notes": ["By Löwdin's projections, Ni's d orbitals hold 8.81 electrons, and dxy + dx²−y² − (dxz + dyz)/2 − dz² is −0.03, with z along the axis of Vzz. These counts move charge from anions to cations, so they compare only between sites with like neighbours, and to about 0.03 electron. A positive imbalance makes Vzz more positive, but uneven p orbitals, which aren't counted, often outweigh it.", "At Fe, a coarser mesh of k-points may change the gradient by up to a quarter, or by 0.04 × 10²¹ V/m² where it is small.", "The remaining notes are on the crystal's structure and ground state.", "The crystal lies 116 meV per atom above another structure of this formula, a measured one (COD 9010017) in space group P4/mmm."]}, "run_times": {"this_property": ["Our DFT code, r²SCAN single point with electric field gradients, 2 runs (4 atoms, spin-polarised): 46 s (10,240 k-points) and 54 s (27,104 k-points) on 16 vCPUs (Intel Xeon).", "Our DFT code, r²SCAN single point (4 atoms, 5,408 k-points, spin-polarised): 95 s on 4 vCPUs (Intel Xeon).", "Together these used 33 vCPU-minutes."]}}